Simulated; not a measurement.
{"material": "ScAl₃ on Si(110)", "family": "metallic compounds on silicon and germanium", "design": {"semiconductor": "Si", "face": "(110)", "contact": "ScAl3"}, "name": "ScAl₃ on Si(110)", "semiconductor": "Si", "semiconductor_face": "(110)", "contact": "ScAl3", "contact_structure": "Cu₃Au type", "contact_space_group": "Pm-3m", "spin": "none, so any magnetic order is left out", "terminating_element": null, "segregated_element": null, "method": "Periodic cells of alternating semiconductor and contact, each with two interfaces and its own orientation of the contact, which takes the strain. The learned potential PET-MAD chose each cell's endings and arrangement. Our DFT code then relaxed all but the semiconductor's middle in r²SCAN (PAW, 480 eV). A barrier joins r²SCAN's Fermi level to the bulk's HSE06 band edges through the electrostatic potential in that middle, with spin–orbit coupling in the valence edge. It and the interface energy are means of the cell's two interfaces. The interface energy is against the bulk semiconductor and the strained contact, whose strain energy is the learned potential's, at the chemical potentials given, which are in the middle of any range that is left free, and against the pure element for any added atoms. That with no reservoir has each cell at the potentials that favour it least, of those that the two crystals allow. A relaxation has settled once its forces are under 0.12 eV/Å and the next step promises under 0.03 eV, or once they are under 0.35 eV/Å and two steps have gained under 0.03 eV.", "check_against_measurements": {"summary": "This method failed its comparison with measurements on such contacts. Against published barriers of 12 compound contacts on Si and Ge, half of them sputtered nitrides and most with one reading, it was 0.30 eV off (root mean square). The difference between two contacts was 0.36 eV off, which is worse than the 0.26 eV of predicting none, and had the right sign in only 7 of 18 pairs that differ by 0.2 eV or more. Three of the nitrides, including the worst miss, had an amorphous layer at the interface, which the calculation lacks, but it fails without them too. SiGe and interface energies are unchecked. So these values are this method's, and aren't known to be a real contact's.", "properties": {}}, "notes": ["every interface is clean and at 0 K; the search lets the outer 3 to 4 Å of each crystal mix, which for a reactive metal can take up most or all of the contact, as that may be only 11 Å thick", "the search is short and can miss the lowest arrangement, and the barriers have no image lowering or band bending", "the k-mesh is shifted to leave out the zone's centre, so states at a band's very edge aren't sampled; a negative barrier means that the Fermi level lies in the band, and its size is rough", "VASP supplied the band edges' small steps from the k-mesh to the true extrema, and the spin–orbit shift"], "caution": "Some of these results are doubtful; see the notes after them.", "electron_barrier_eV": 0.35, "hole_barrier_eV": 0.77, "hse06_band_gap_eV": 1.12, "interface_energy_J_per_m2": 0.74, "interface_energy_with_no_reservoir_J_per_m2": 1.36, "values_are": "means over the cells", "cells_without_a_result": 0, "barrier_standard_error_eV": 0.08, "barrier_standard_error_is": "from the 0.14 eV by which such a contact's cells usually scatter", "chemical_potentials_against_the_elements_eV": {"Si": 0.0, "Sc": -0.98, "Al": -0.33}, "cells": [{"contact_face": "(100)", "contact_strains_percent": [5.2, -0.8], "area_angstrom2": 104.6, "formula": "Al60Sc24Si132", "electron_barrier_eV": 0.4, "hole_barrier_eV": 0.72, "interface_energy_J_per_m2": 0.96, "k_mesh": [4, 2, 1], "largest_force_eV_per_angstrom": 0.022, "relaxation_settled": true, "thickest_mixed_layer_angstrom": 0.0, "contact_atoms": 84, "contact_atoms_over_3.6_angstrom_from_the_semiconductors": 58, "structure_from_the_learned_potential": {"lattice_angstrom": [[-7.693, 5.44, 0.0], [-3.846, -10.879, 0.0], [-1.945, 3.6, 39.793]], "species": ["Al", "Al", "Al", "Al", "Al", "Al", "Al", "Al", "Al", "Al", "Al", "Al", "Al", "Al", "Sc", "Sc", "Al", "Al", "Al", "Al", "Sc", "Sc", "Sc", "Sc", "Si", "Si", "Si", "Si", "Si", "Si", "Si", "Si", "Si", "Si", "Si", "Si", "Si", "Si", "Si", "Si", "Si", "Si", "Si", "Si", "Si", "Si", "Si", "Si", "Si", "Si", "Si", "Si", "Si", "Si", "Si", "Si", "Si", "Si", "Si", "Si", "Si", "Si", "Si", "Si", "Si", "Si", "Si", "Si", "Si", "Si", "Si", "Si", "Si", "Si", "Si", "Si", "Si", "Si", "Si", "Si", "Si", "Si", "Si", "Si", "Si", "Si", "Si", "Si", "Si", "Si", "Si", "Si", "Si", "Si", "Si", "Si", "Si", "Si", "Si", "Si", "Si", "Si", "Si", "Si", "Si", "Si", "Si", "Si", "Si", "Si", "Si", "Si", "Si", "Si", "Si", "Si", "Si", "Si", "Si", "Si", "Si", "Si", "Si", "Si", "Si", "Si", "Si", "Si", "Si", "Si", "Si", "Si", "Si", "Si", "Si", "Si", "Si", "Si", "Si", "Si", "Si", "Si", "Si", "Si", "Si", "Si", "Si", "Si", "Si", "Si", "Si", "Si", "Si", "Si", "Si", "Si", "Sc", "Sc", "Sc", "Sc", "Al", "Al", "Al", "Al", "Sc", "Sc", "Al", "Al", "Al", "Al", "Al", "Al", "Al", "Al", "Al", "Al", "Al", "Al", "Al", "Al", "Sc", "Sc", "Sc", "Sc", "Sc", "Sc", "Al", "Al", "Al", "Al", "Al", "Al", "Al", "Al", "Al", "Al", "Al", "Al", "Al", "Al", "Al", "Al", "Al", "Al", "Sc", "Sc", "Sc", "Sc", "Sc", "Sc", "Al", "Al", "Al", "Al", "Al", "Al"], "cartesian_positions_angstrom": [[-4.791, 0.692, -15.908], [-2.87, -3.004, -15.877], [-6.718, 4.382, -15.878], [-3.846, -5.636, -15.863], [-9.585, -3.859, -15.864], [-8.662, -1.089, -15.825], [-4.769, -8.412, -15.823], [-7.64, -7.48, -15.822], [-5.794, -2.015, -15.821], [-6.718, -4.75, -15.81], [-1.868, -0.178, -15.819], [-7.715, 1.563, -15.818], [-2.869, -7.466, -14.04], [-0.945, -2.027, -14.009], [-5.814, 2.612, -13.932], [-3.771, -1.232, -13.933], [-4.898, -3.85, -13.863], [-8.533, -5.648, -13.863], [-2.838, 1.552, -13.874], [-6.748, -0.173, -13.874], [-7.714, -2.897, -13.806], [-5.72, -6.6, -13.806], [-2.032, -4.734, -13.694], [-3.695, -10.202, -13.694], [-4.793, 0.689, -12.432], [-2.008, -2.618, -11.714], [-7.586, 4.0, -11.714], [-3.802, -6.719, -11.682], [-9.633, -2.782, -11.682], [-7.732, -1.246, -11.649], [-5.702, -8.254, -11.646], [-5.79, -2.732, -11.626], [-7.641, -6.766, -11.628], [-5.592, 2.651, -11.23], [-3.997, -1.266, -11.228], [-1.966, -4.012, -9.74], [-7.632, 5.388, -9.738], [-5.766, -4.077, -9.676], [-7.677, -5.429, -9.672], [-3.844, -5.425, -9.692], [-9.598, -4.081, -9.695], [-7.734, 0.034, -9.656], [-5.71, -9.537, -9.654], [-5.777, 1.327, -9.373], [-3.822, 0.051, -9.366], [-1.902, -2.736, -7.723], [-5.775, -2.722, -7.725], [-7.675, -6.789, -7.725], [-9.623, -2.736, -7.74], [-7.701, 4.106, -7.724], [-3.825, -6.774, -7.74], [-5.738, -8.146, -7.729], [-7.711, -1.363, -7.732], [-5.782, 2.774, -7.571], [-3.822, -1.405, -7.572], [-5.771, -4.076, -5.784], [-5.774, 1.347, -5.726], [-1.911, -4.087, -5.782], [-5.76, -9.5, -5.783], [-9.613, -4.077, -5.788], [-3.834, 0.017, -5.725], [-7.686, -5.439, -5.782], [-0.005, 0.011, -5.781], [-3.842, -5.438, -5.786], [-7.695, -0.016, -5.782], [-3.846, -1.36, -3.846], [-7.693, -6.8, -3.846], [-7.693, 4.08, -3.846], [-3.846, -6.8, -3.846], [-7.693, -1.36, -3.846], [-5.77, -8.159, -3.846], [-5.77, -2.72, -3.846], [-9.616, -2.72, -3.846], [-1.923, -2.72, -3.846], [-5.77, 2.72, -3.846], [-5.77, -9.519, -1.923], [-5.77, -4.08, -1.923], [-9.616, -4.08, -1.923], [-1.923, -4.08, -1.923], [-5.77, 1.36, -1.923], [-3.846, -5.44, -1.923], [-3.846, 0.0, -1.923], [-7.693, 0.0, -1.923], [0.0, 0.0, -1.923], [-7.693, -5.44, -1.923], [-3.846, -6.8, 0.0], [-3.846, -1.36, 0.0], [-7.693, -1.36, 0.0], [-7.693, 4.08, 0.0], [-7.693, -6.8, 0.0], [-1.923, -2.72, 0.0], [-5.77, -8.159, 0.0], [-5.77, 2.72, 0.0], [-9.616, -2.72, 0.0], [-5.77, -2.72, 0.0], [-1.923, -4.08, 1.923], [-5.77, -9.519, 1.923], [-5.77, 1.36, 1.923], [-9.616, -4.08, 1.923], [-5.77, -4.08, 1.923], [0.0, 0.0, 1.923], [-3.846, -5.44, 1.923], [-7.693, -5.44, 1.923], [-7.693, 0.0, 1.923], [-3.846, 0.0, 1.923], [-7.693, 4.08, 3.846], [-3.846, -6.8, 3.846], [-7.693, -6.8, 3.846], [-7.693, -1.36, 3.846], [-3.846, -1.36, 3.846], [-9.616, -2.72, 3.846], [-1.923, -2.72, 3.846], [-5.77, -2.72, 3.846], [-5.77, 2.72, 3.846], [-5.77, -8.159, 3.846], [-9.62, -4.082, 5.786], [-1.918, -4.092, 5.781], [-5.778, -4.08, 5.782], [-5.782, 1.342, 5.724], [-5.768, -9.504, 5.78], [-7.702, -0.021, 5.784], [-0.013, 0.007, 5.782], [-3.842, 0.012, 5.726], [-7.693, -5.444, 5.783], [-3.85, -5.442, 5.788], [-3.835, -1.415, 7.57], [-5.795, 2.764, 7.571], [-7.725, -1.375, 7.731], [-5.752, -8.156, 7.728], [-3.839, -6.784, 7.738], [-7.715, 4.094, 7.721], [-7.688, -6.798, 7.724], [-9.637, -2.747, 7.739], [-5.787, -2.732, 7.727], [-1.916, -2.747, 7.724], [-3.84, 0.038, 9.365], [-5.797, 1.31, 9.369], [-5.728, -9.552, 9.649], [-7.753, 0.016, 9.656], [-3.865, -5.441, 9.694], [-9.618, -4.097, 9.691], [-5.785, -4.093, 9.673], [-7.697, -5.445, 9.675], [-7.652, 5.375, 9.734], [-1.985, -4.032, 9.738], [-4.024, -1.283, 11.224], [-5.621, 2.636, 11.225], [-5.814, -2.751, 11.623], [-7.665, -6.793, 11.623], [-7.757, -1.269, 11.644], [-5.728, -8.281, 11.643], [-9.654, -2.803, 11.676], [-3.828, -6.746, 11.677], [-7.613, 3.982, 11.706], [-2.033, -2.637, 11.706], [-4.825, 0.67, 12.422], [-3.727, -10.22, 13.685], [-2.059, -4.758, 13.688], [-7.74, -2.918, 13.804], [-5.747, -6.625, 13.802], [-6.773, -0.194, 13.868], [-2.871, 1.528, 13.87], [-4.928, -3.876, 13.86], [-8.559, -5.667, 13.857], [-3.798, -1.258, 13.927], [-5.834, 2.587, 13.93], [-0.969, -2.05, 13.999], [-2.896, -7.488, 14.036], [-7.741, 1.54, 15.807], [-1.894, -0.203, 15.808], [-6.744, -4.774, 15.803], [-5.818, -2.037, 15.816], [-7.663, -7.502, 15.816], [-4.796, -8.434, 15.818], [-8.689, -1.11, 15.818], [-9.612, -3.882, 15.855], [-3.874, -5.66, 15.857], [-6.74, 4.36, 15.866], [-2.895, -3.028, 15.87], [-4.814, 0.662, 15.902], [-5.786, 2.49, 17.848], [-3.845, -1.16, 17.855], [-1.922, -4.779, 17.887], [-7.697, -2.955, 17.864], [-5.787, -6.59, 17.869], [-3.861, -10.208, 17.885], [-8.659, -5.676, 17.885], [-2.898, 1.57, 17.882], [-0.969, -2.054, 17.877], [-6.734, -0.239, 17.886], [-4.823, -3.872, 17.878], [-2.895, -7.493, 17.836], [-6.732, 4.288, 19.898], [-4.822, 0.666, 19.886], [-2.898, -2.965, 19.894], [-8.662, -1.154, 19.895], [-6.74, -4.769, 19.89], [-4.809, -8.399, 19.891], [-7.71, -7.499, 19.89], [-1.931, -0.239, 19.893], [-7.692, 1.582, 19.895], [-5.781, -2.05, 19.891], [-3.854, -5.679, 19.893], [-9.62, -3.867, 19.895], [-5.767, 2.467, 21.937], [-3.846, -1.154, 21.902], [-1.922, -4.772, 21.918], [-7.704, -2.966, 21.923], [-5.785, -6.581, 21.897], [-3.86, -10.203, 21.93], [-8.666, -5.683, 21.904], [-2.892, 1.571, 21.911], [-0.964, -2.053, 21.908], [-6.744, -0.246, 21.906], [-4.814, -3.869, 21.953], [-2.886, -7.49, 21.913]]}, "structure_relaxed_in_r2scan": {"lattice_angstrom": [[-7.693, 5.44, 0.0], [-3.846, -10.879, 0.0], [-1.948, 3.61, 39.791]], "species": ["Al", "Al", "Al", "Al", "Al", "Al", "Al", "Al", "Al", "Al", "Al", "Al", "Al", "Al", "Sc", "Sc", "Al", "Al", "Al", "Al", "Sc", "Sc", "Sc", "Sc", "Si", "Si", "Si", "Si", "Si", "Si", "Si", "Si", "Si", "Si", "Si", "Si", "Si", "Si", "Si", "Si", "Si", "Si", "Si", "Si", "Si", "Si", "Si", "Si", "Si", "Si", "Si", "Si", "Si", "Si", "Si", "Si", "Si", "Si", "Si", "Si", "Si", "Si", "Si", "Si", "Si", "Si", "Si", "Si", "Si", "Si", "Si", "Si", "Si", "Si", "Si", "Si", "Si", "Si", "Si", "Si", "Si", "Si", "Si", "Si", "Si", "Si", "Si", "Si", "Si", "Si", "Si", "Si", "Si", "Si", "Si", "Si", "Si", "Si", "Si", "Si", "Si", "Si", "Si", "Si", "Si", "Si", "Si", "Si", "Si", "Si", "Si", "Si", "Si", "Si", "Si", "Si", "Si", "Si", "Si", "Si", "Si", "Si", "Si", "Si", "Si", "Si", "Si", "Si", "Si", "Si", "Si", "Si", "Si", "Si", "Si", "Si", "Si", "Si", "Si", "Si", "Si", "Si", "Si", "Si", "Si", "Si", "Si", "Si", "Si", "Si", "Si", "Si", "Si", "Si", "Si", "Si", "Sc", "Sc", "Sc", "Sc", "Al", "Al", "Al", "Al", "Sc", "Sc", "Al", "Al", "Al", "Al", "Al", "Al", "Al", "Al", "Al", "Al", "Al", "Al", "Al", "Al", "Sc", "Sc", "Sc", "Sc", "Sc", "Sc", "Al", "Al", "Al", "Al", "Al", "Al", "Al", "Al", "Al", "Al", "Al", "Al", "Al", "Al", "Al", "Al", "Al", "Al", "Sc", "Sc", "Sc", "Sc", "Sc", "Sc", "Al", "Al", "Al", "Al", "Al", "Al"], "cartesian_positions_angstrom": [[-4.799, 0.688, -15.893], [-2.87, -2.996, -15.871], [-6.718, 4.366, -15.873], [-3.849, -5.64, -15.864], [-9.582, -3.87, -15.862], [-8.652, -1.099, -15.83], [-4.785, -8.413, -15.839], [-7.644, -7.486, -15.824], [-5.795, -2.02, -15.821], [-6.722, -4.753, -15.798], [-1.885, -0.172, -15.825], [-7.709, 1.545, -15.822], [-2.873, -7.481, -14.048], [-0.95, -2.032, -14.029], [-5.826, 2.607, -13.933], [-3.768, -1.233, -13.923], [-4.894, -3.859, -13.848], [-8.548, -5.65, -13.856], [-2.861, 1.559, -13.876], [-6.732, -0.187, -13.874], [-7.724, -2.898, -13.8], [-5.707, -6.616, -13.808], [-2.048, -4.746, -13.709], [-3.706, -10.205, -13.714], [-4.798, 0.686, -12.409], [-2.001, -2.629, -11.709], [-7.593, 4.003, -11.71], [-3.805, -6.73, -11.66], [-9.637, -2.757, -11.659], [-7.748, -1.226, -11.64], [-5.691, -8.269, -11.64], [-5.821, -2.736, -11.638], [-7.62, -6.764, -11.643], [-5.574, 2.654, -11.227], [-4.017, -1.281, -11.223], [-1.974, -4.01, -9.719], [-7.628, 5.382, -9.721], [-5.771, -4.068, -9.677], [-7.678, -5.437, -9.679], [-3.854, -5.422, -9.692], [-9.596, -4.084, -9.699], [-7.739, 0.042, -9.652], [-5.708, -9.548, -9.655], [-5.777, 1.325, -9.368], [-3.824, 0.047, -9.365], [-1.902, -2.739, -7.712], [-5.778, -2.715, -7.73], [-7.675, -6.794, -7.732], [-9.624, -2.736, -7.746], [-7.704, 4.108, -7.713], [-3.829, -6.774, -7.744], [-5.738, -8.153, -7.736], [-7.714, -1.357, -7.735], [-5.785, 2.774, -7.571], [-3.82, -1.405, -7.569], [-5.773, -4.072, -5.789], [-5.775, 1.346, -5.725], [-1.913, -4.09, -5.778], [-5.761, -9.497, -5.785], [-9.612, -4.073, -5.793], [-3.834, 0.018, -5.723], [-7.684, -5.443, -5.788], [-0.004, 0.015, -5.777], [-3.844, -5.441, -5.79], [-7.696, -0.018, -5.784], [-3.846, -1.36, -3.846], [-7.693, -6.8, -3.846], [-7.693, 4.08, -3.846], [-3.846, -6.8, -3.846], [-7.693, -1.36, -3.846], [-5.77, -8.159, -3.846], [-5.77, -2.72, -3.846], [-9.616, -2.72, -3.846], [-1.923, -2.72, -3.846], [-5.77, 2.72, -3.846], [-5.77, -9.519, -1.923], [-5.77, -4.08, -1.923], [-9.616, -4.08, -1.923], [-1.923, -4.08, -1.923], [-5.77, 1.36, -1.923], [-3.846, -5.44, -1.923], [-3.846, 0.0, -1.923], [-7.693, 0.0, -1.923], [0.0, 0.0, -1.923], [-7.693, -5.44, -1.923], [-3.846, -6.8, 0.0], [-3.846, -1.36, 0.0], [-7.693, -1.36, 0.0], [-7.693, 4.08, 0.0], [-7.693, -6.8, 0.0], [-1.923, -2.72, 0.0], [-5.77, -8.159, 0.0], [-5.77, 2.72, 0.0], [-9.616, -2.72, 0.0], [-5.77, -2.72, 0.0], [-1.923, -4.08, 1.923], [-5.77, -9.519, 1.923], [-5.77, 1.36, 1.923], [-9.616, -4.08, 1.923], [-5.77, -4.08, 1.923], [0.0, 0.0, 1.923], [-3.846, -5.44, 1.923], [-7.693, -5.44, 1.923], [-7.693, 0.0, 1.923], [-3.846, 0.0, 1.923], [-7.693, 4.08, 3.846], [-3.846, -6.8, 3.846], [-7.693, -6.8, 3.846], [-7.693, -1.36, 3.846], [-3.846, -1.36, 3.846], [-9.616, -2.72, 3.846], [-1.923, -2.72, 3.846], [-5.77, -2.72, 3.846], [-5.77, 2.72, 3.846], [-5.77, -8.159, 3.846], [-9.619, -4.078, 5.79], [-1.919, -4.095, 5.777], [-5.779, -4.076, 5.788], [-5.781, 1.341, 5.722], [-5.766, -9.501, 5.784], [-7.701, -0.022, 5.784], [-0.011, 0.01, 5.777], [-3.84, 0.014, 5.724], [-7.69, -5.447, 5.788], [-3.851, -5.445, 5.791], [-3.831, -1.415, 7.569], [-5.795, 2.766, 7.567], [-7.724, -1.366, 7.735], [-5.749, -8.161, 7.734], [-3.839, -6.783, 7.744], [-7.714, 4.099, 7.711], [-7.685, -6.804, 7.729], [-9.634, -2.745, 7.743], [-5.787, -2.725, 7.731], [-1.911, -2.748, 7.713], [-3.839, 0.036, 9.365], [-5.792, 1.313, 9.362], [-5.723, -9.561, 9.65], [-7.753, 0.028, 9.654], [-3.866, -5.436, 9.696], [-9.608, -4.098, 9.689], [-5.784, -4.084, 9.677], [-7.692, -5.452, 9.675], [-7.642, 5.372, 9.717], [-1.987, -4.023, 9.719], [-4.04, -1.294, 11.223], [-5.598, 2.642, 11.219], [-5.838, -2.757, 11.64], [-7.639, -6.785, 11.636], [-7.768, -1.253, 11.637], [-5.711, -8.294, 11.638], [-9.654, -2.791, 11.657], [-3.822, -6.763, 11.656], [-7.612, 3.99, 11.705], [-2.02, -2.642, 11.707], [-4.815, 0.674, 12.406], [-3.716, -10.215, 13.706], [-2.058, -4.756, 13.709], [-7.75, -2.905, 13.804], [-5.735, -6.624, 13.796], [-6.752, -0.201, 13.873], [-2.881, 1.545, 13.871], [-4.91, -3.871, 13.852], [-8.564, -5.662, 13.845], [-3.785, -1.251, 13.927], [-5.841, 2.59, 13.921], [-0.967, -2.049, 14.025], [-2.891, -7.48, 14.044], [-7.726, 1.529, 15.822], [-1.902, -0.188, 15.817], [-6.735, -4.77, 15.794], [-5.812, -2.037, 15.82], [-7.661, -7.502, 15.817], [-4.804, -8.423, 15.825], [-8.671, -1.109, 15.835], [-9.607, -3.883, 15.86], [-3.874, -5.652, 15.858], [-6.74, 4.353, 15.867], [-2.892, -3.009, 15.869], [-4.81, 0.668, 15.889], [-5.767, 2.486, 17.849], [-3.854, -1.149, 17.86], [-1.932, -4.774, 17.881], [-7.691, -2.962, 17.86], [-5.786, -6.582, 17.867], [-3.863, -10.198, 17.876], [-8.657, -5.675, 17.867], [-2.894, 1.574, 17.881], [-0.962, -2.05, 17.857], [-6.738, -0.235, 17.883], [-4.825, -3.865, 17.869], [-2.894, -7.488, 17.831], [-6.733, 4.294, 19.884], [-4.824, 0.671, 19.903], [-2.904, -2.956, 19.891], [-8.667, -1.146, 19.891], [-6.737, -4.768, 19.896], [-4.806, -8.398, 19.896], [-7.709, -7.495, 19.903], [-1.932, -0.237, 19.894], [-7.695, 1.582, 19.884], [-5.784, -2.051, 19.898], [-3.856, -5.677, 19.894], [-9.62, -3.862, 19.89], [-5.791, 2.479, 21.937], [-3.849, -1.156, 21.91], [-1.924, -4.771, 21.92], [-7.714, -2.951, 21.927], [-5.78, -6.58, 21.906], [-3.858, -10.204, 21.928], [-8.666, -5.679, 21.904], [-2.902, 1.576, 21.93], [-0.971, -2.048, 21.907], [-6.747, -0.239, 21.921], [-4.818, -3.866, 21.956], [-2.886, -7.489, 21.918]]}}, {"contact_face": "(110)", "contact_strains_percent": [-5.9, -5.9], "area_angstrom2": 41.8, "formula": "Al22Sc13Si55", "electron_barrier_eV": 0.3, "hole_barrier_eV": 0.82, "interface_energy_J_per_m2": 0.39, "rough_electron_barriers_at_the_semiconductors_upper_and_lower_faces_from_the_field_in_its_middle_eV": [0.4, 0.2], "k_mesh": [4, 4, 1], "largest_force_eV_per_angstrom": 0.089, "relaxation_settled": true, "thickest_mixed_layer_angstrom": 2.0, "contact_atoms": 35, "contact_atoms_over_3.6_angstrom_from_the_semiconductors": 16, "structure_from_the_learned_potential": {"lattice_angstrom": [[3.846, 5.44, 0.0], [-3.846, 5.44, 0.0], [1.737, -1.379, 39.383]], "species": ["Al", "Al", "Sc", "Sc", "Al", "Al", "Al", "Al", "Si", "Si", "Sc", "Sc", "Si", "Sc", "Si", "Si", "Si", "Si", "Si", "Si", "Si", "Si", "Si", "Si", "Si", "Si", "Si", "Si", "Si", "Si", "Si", "Si", "Si", "Si", "Si", "Si", "Si", "Si", "Si", "Si", "Si", "Si", "Si", "Si", "Si", "Si", "Si", "Si", "Si", "Si", "Si", "Si", "Si", "Si", "Si", "Si", "Si", "Si", "Si", "Si", "Si", "Si", "Sc", "Sc", "Si", "Si", "Si", "Si", "Sc", "Sc", "Al", "Al", "Al", "Al", "Sc", "Sc", "Al", "Al", "Al", "Al", "Al", "Al", "Sc", "Sc", "Al", "Al", "Al", "Al", "Al", "Al"], "cartesian_positions_angstrom": [[0.174, 8.193, -17.083], [0.176, 2.75, -17.072], [-3.678, 5.473, -17.152], [0.183, 5.465, -17.135], [2.084, 6.84, -15.614], [-1.756, 4.085, -15.536], [2.105, 4.064, -15.53], [-1.731, 6.811, -15.54], [-3.708, 5.427, -14.34], [0.24, 5.429, -14.258], [0.154, 2.691, -13.87], [0.186, 8.141, -13.769], [2.134, 6.225, -12.92], [-1.807, 5.392, -12.459], [-0.501, 9.982, -11.753], [-1.825, 8.057, -11.661], [1.916, 8.141, -11.542], [0.115, 3.912, -11.406], [-1.882, 6.802, -9.656], [-0.006, 0.046, -9.646], [0.033, 5.413, -9.598], [1.917, 6.842, -9.582], [0.009, 9.541, -7.722], [-1.903, 8.162, -7.715], [0.007, 4.064, -7.674], [-1.931, 2.737, -7.666], [-1.916, 6.8, -5.783], [1.923, 6.803, -5.761], [-3.848, 5.446, -5.78], [0.007, 5.44, -5.763], [0.0, 9.519, -3.846], [0.0, 4.08, -3.846], [1.923, 2.72, -3.846], [-1.923, 2.72, -3.846], [-1.923, 6.8, -1.923], [1.923, 6.8, -1.923], [-3.846, 5.44, -1.923], [0.0, 5.44, -1.923], [0.0, 9.519, 0.0], [0.0, 4.08, 0.0], [-1.923, 8.159, 0.0], [-1.923, 2.72, 0.0], [-1.923, 6.8, 1.923], [1.923, 6.8, 1.923], [-3.846, 5.44, 1.923], [0.0, 5.44, 1.923], [0.0, 9.519, 3.846], [0.0, 4.08, 3.846], [-1.923, 8.159, 3.846], [-1.923, 2.72, 3.846], [-1.927, 6.795, 5.762], [1.92, 6.795, 5.762], [-3.851, 5.44, 5.78], [-0.004, 5.44, 5.78], [-0.007, 9.493, 7.702], [1.916, 2.691, 7.696], [-1.93, 2.692, 7.696], [-0.007, 4.053, 7.702], [-0.009, -0.018, 9.648], [-0.01, 5.421, 9.648], [-1.932, 6.821, 9.648], [1.914, 6.821, 9.648], [-0.014, 2.652, 11.269], [-0.014, 8.092, 11.268], [-0.013, 5.245, 12.045], [-0.013, 10.685, 12.045], [1.91, 3.994, 13.062], [-1.936, 3.994, 13.061], [1.909, 6.732, 13.345], [-1.938, 6.732, 13.344], [-0.012, 8.17, 14.71], [-0.012, 2.73, 14.71], [-0.014, 5.448, 14.878], [-0.013, 0.009, 14.879], [-1.937, 4.078, 16.22], [1.909, 4.079, 16.218], [-1.937, 6.81, 16.264], [1.909, 6.809, 16.263], [-0.013, 5.447, 17.763], [-0.011, 0.009, 17.76], [-0.011, 2.735, 17.772], [-0.014, 8.175, 17.77], [1.909, 6.815, 19.264], [-1.935, 6.813, 19.273], [-1.938, 4.094, 19.26], [1.912, 4.094, 19.26], [-0.01, 2.732, 20.757], [-0.011, 8.166, 20.765], [-0.016, 0.026, 20.778], [-0.006, 5.458, 20.774]]}, "structure_relaxed_in_r2scan": {"lattice_angstrom": [[3.846, 5.44, 0.0], [-3.846, 5.44, 0.0], [1.742, -1.422, 39.371]], "species": ["Al", "Al", "Sc", "Sc", "Al", "Al", "Al", "Al", "Si", "Si", "Sc", "Sc", "Si", "Sc", "Si", "Si", "Si", "Si", "Si", "Si", "Si", "Si", "Si", "Si", "Si", "Si", "Si", "Si", "Si", "Si", "Si", "Si", "Si", "Si", "Si", "Si", "Si", "Si", "Si", "Si", "Si", "Si", "Si", "Si", "Si", "Si", "Si", "Si", "Si", "Si", "Si", "Si", "Si", "Si", "Si", "Si", "Si", "Si", "Si", "Si", "Si", "Si", "Sc", "Sc", "Si", "Si", "Si", "Si", "Sc", "Sc", "Al", "Al", "Al", "Al", "Sc", "Sc", "Al", "Al", "Al", "Al", "Al", "Al", "Sc", "Sc", "Al", "Al", "Al", "Al", "Al", "Al"], "cartesian_positions_angstrom": [[0.166, 8.212, -17.096], [0.174, 2.77, -17.082], [-3.673, 5.492, -17.11], [0.172, 5.488, -17.09], [2.077, 6.871, -15.622], [-1.754, 4.123, -15.541], [2.088, 4.105, -15.486], [-1.734, 6.826, -15.487], [-3.653, 5.474, -14.345], [0.173, 5.442, -14.239], [0.119, 2.728, -13.868], [0.2, 8.187, -13.785], [2.122, 6.212, -12.941], [-1.839, 5.359, -12.328], [-0.528, 9.958, -11.749], [-1.838, 8.051, -11.645], [1.93, 8.131, -11.543], [0.116, 3.892, -11.368], [-1.875, 6.795, -9.64], [0.007, 0.026, -9.646], [0.039, 5.4, -9.583], [1.926, 6.826, -9.605], [0.014, 9.526, -7.718], [-1.901, 8.153, -7.703], [0.003, 4.054, -7.67], [-1.929, 2.718, -7.674], [-1.911, 6.794, -5.776], [1.924, 6.798, -5.764], [-3.843, 5.438, -5.783], [0.01, 5.428, -5.762], [0.0, 9.519, -3.846], [0.0, 4.08, -3.846], [1.923, 2.72, -3.846], [-1.923, 2.72, -3.846], [-1.923, 6.8, -1.923], [1.923, 6.8, -1.923], [-3.846, 5.44, -1.923], [0.0, 5.44, -1.923], [0.0, 9.519, 0.0], [0.0, 4.08, 0.0], [-1.923, 8.159, 0.0], [-1.923, 2.72, 0.0], [-1.923, 6.8, 1.923], [1.923, 6.8, 1.923], [-3.846, 5.44, 1.923], [0.0, 5.44, 1.923], [0.0, 9.519, 3.846], [0.0, 4.08, 3.846], [-1.923, 8.159, 3.846], [-1.923, 2.72, 3.846], [-1.926, 6.803, 5.753], [1.921, 6.804, 5.754], [-3.849, 5.444, 5.777], [-0.002, 5.444, 5.776], [-0.005, 9.517, 7.706], [1.918, 2.718, 7.664], [-1.928, 2.718, 7.665], [-0.004, 4.077, 7.705], [-0.006, 0.005, 9.659], [-0.005, 5.447, 9.657], [-1.929, 6.84, 9.606], [1.918, 6.84, 9.607], [-0.009, 2.645, 11.292], [-0.011, 8.081, 11.293], [-0.013, 5.238, 12.082], [-0.012, 10.674, 12.084], [1.91, 3.971, 13.063], [-1.935, 3.972, 13.066], [1.911, 6.713, 13.383], [-1.936, 6.712, 13.382], [-0.014, 8.177, 14.718], [-0.012, 2.732, 14.726], [-0.014, 5.452, 14.906], [-0.014, 0.015, 14.912], [-1.935, 4.062, 16.252], [1.908, 4.062, 16.255], [-1.935, 6.799, 16.289], [1.909, 6.798, 16.29], [-0.013, 5.435, 17.786], [-0.014, -0.004, 17.774], [-0.013, 2.708, 17.784], [-0.014, 8.151, 17.783], [1.914, 6.798, 19.268], [-1.941, 6.796, 19.279], [-1.934, 4.075, 19.288], [1.912, 4.076, 19.288], [-0.011, 2.705, 20.782], [-0.013, 8.152, 20.777], [-0.016, 0.004, 20.798], [-0.007, 5.438, 20.778]]}}, {"contact_face": "(100)", "contact_strains_percent": [-0.1, -5.9], "area_angstrom2": 62.8, "formula": "Al39Sc17Si79", "electron_barrier_eV": 0.34, "hole_barrier_eV": 0.78, "interface_energy_J_per_m2": 0.88, "rough_electron_barriers_at_the_semiconductors_upper_and_lower_faces_from_the_field_in_its_middle_eV": [0.48, 0.2], "k_mesh": [6, 2, 1], "largest_force_eV_per_angstrom": 0.076, "relaxation_settled": true, "thickest_mixed_layer_angstrom": 2.8, "contact_atoms": 56, "contact_atoms_over_3.6_angstrom_from_the_semiconductors": 36, "structure_from_the_learned_potential": {"lattice_angstrom": [[0.0, 5.44, 0.0], [-11.539, 0.0, 0.0], [-3.389, 0.064, 39.976]], "species": ["Al", "Al", "Al", "Al", "Al", "Al", "Al", "Al", "Si", "Sc", "Sc", "Sc", "Al", "Sc", "Al", "Al", "Si", "Si", "Si", "Si", "Si", "Si", "Sc", "Si", "Si", "Si", "Si", "Si", "Si", "Si", "Si", "Si", "Si", "Si", "Si", "Si", "Si", "Si", "Si", "Si", "Si", "Si", "Si", "Si", "Si", "Si", "Si", "Si", "Si", "Si", "Si", "Si", "Si", "Si", "Si", "Si", "Si", "Si", "Si", "Si", "Si", "Si", "Si", "Si", "Si", "Si", "Si", "Si", "Si", "Si", "Si", "Si", "Si", "Si", "Si", "Si", "Si", "Si", "Si", "Si", "Si", "Si", "Si", "Si", "Si", "Si", "Si", "Si", "Si", "Si", "Si", "Si", "Si", "Si", "Si", "Sc", "Sc", "Al", "Al", "Sc", "Sc", "Al", "Al", "Al", "Al", "Al", "Al", "Al", "Al", "Al", "Al", "Al", "Al", "Al", "Al", "Sc", "Sc", "Sc", "Sc", "Al", "Al", "Al", "Al", "Al", "Al", "Al", "Al", "Al", "Al", "Al", "Al", "Sc", "Sc", "Sc", "Sc"], "cartesian_positions_angstrom": [[-0.955, 1.966, -15.883], [-0.935, 4.71, -15.879], [-9.59, 4.684, -15.849], [-9.618, 1.942, -15.839], [-3.829, 4.705, -15.759], [-6.73, 1.932, -15.739], [-3.846, 1.972, -15.733], [-6.724, 4.651, -15.718], [-11.008, 3.358, -14.06], [-2.235, 3.375, -13.783], [-11.139, 0.611, -13.761], [-8.273, 3.247, -13.695], [-2.418, 0.684, -13.622], [-5.289, 0.602, -13.618], [-5.146, 3.315, -13.608], [-8.205, 0.54, -13.584], [-3.564, 4.649, -11.811], [-9.897, 1.917, -11.79], [-6.536, 2.216, -11.776], [-6.88, 4.608, -11.748], [-0.8, 2.244, -11.714], [-0.97, 4.652, -11.699], [-9.767, 4.536, -11.319], [-3.826, 0.175, -9.709], [-1.832, 1.477, -9.653], [-5.821, 1.458, -9.654], [-7.615, 5.391, -9.577], [-9.635, 1.248, -9.558], [-0.119, 5.363, -9.469], [-3.831, 4.177, -7.771], [-9.607, 2.683, -7.676], [-5.731, 2.773, -7.716], [-1.949, 2.761, -7.693], [-7.681, 4.042, -7.673], [-0.001, 4.013, -7.602], [-1.94, 1.37, -5.782], [-9.605, 1.337, -5.754], [-5.752, 1.381, -5.793], [-0.005, 0.013, -5.749], [-7.677, 0.002, -5.772], [-3.848, 0.005, -5.78], [0.0, 4.08, -3.846], [-7.693, 4.08, -3.846], [-3.846, 4.08, -3.846], [-9.616, 2.72, -3.846], [-5.77, 2.72, -3.846], [-1.923, 2.72, -3.846], [-9.616, 1.36, -1.923], [-5.77, 1.36, -1.923], [-1.923, 1.36, -1.923], [-7.693, 0.0, -1.923], [-3.846, 0.0, -1.923], [0.0, 0.0, -1.923], [-7.693, 4.08, 0.0], [-3.846, 4.08, 0.0], [0.0, 4.08, 0.0], [-5.77, 2.72, 0.0], [-1.923, 2.72, 0.0], [-9.616, 2.72, 0.0], [-5.77, 1.36, 1.923], [-1.923, 1.36, 1.923], [-9.616, 1.36, 1.923], [-3.846, 0.0, 1.923], [0.0, 0.0, 1.923], [-7.693, 0.0, 1.923], [-3.846, 4.08, 3.846], [0.0, 4.08, 3.846], [-7.693, 4.08, 3.846], [-1.923, 2.72, 3.846], [-9.616, 2.72, 3.846], [-5.77, 2.72, 3.846], [-1.927, 1.36, 5.777], [-9.619, 1.36, 5.777], [-5.773, 1.36, 5.765], [-0.004, -0.002, 5.766], [-7.698, 0.0, 5.776], [-3.849, -0.0, 5.777], [-11.547, 4.06, 7.676], [-5.777, 2.732, 7.678], [-3.846, 4.082, 7.708], [-7.707, 4.082, 7.707], [-9.616, 2.711, 7.711], [-1.939, 2.71, 7.712], [-5.78, 1.312, 9.55], [-11.551, 0.032, 9.554], [-3.852, 5.424, 9.658], [-7.709, 5.423, 9.658], [-9.623, 1.358, 9.655], [-1.938, 1.36, 9.658], [-5.782, 2.571, 11.478], [-11.547, 4.212, 11.483], [-9.65, 2.689, 11.612], [-1.913, 2.695, 11.614], [-7.685, 4.09, 11.616], [-3.88, 4.089, 11.616], [-2.9, 0.671, 13.593], [-8.669, 0.67, 13.594], [-5.786, 0.92, 13.688], [-11.554, 0.416, 13.694], [-0.016, 3.14, 13.78], [-5.784, 3.638, 13.78], [-8.668, 3.389, 13.942], [-2.9, 3.391, 13.944], [-7.217, 2.066, 15.788], [-4.356, 2.066, 15.789], [-10.122, 4.708, 15.79], [-1.446, 4.71, 15.79], [-1.483, 1.946, 15.837], [-10.085, 1.944, 15.837], [-4.318, 4.831, 15.837], [-7.252, 4.83, 15.837], [-2.897, 3.387, 17.893], [-11.548, 0.626, 17.934], [-8.667, 3.385, 17.902], [-5.787, 0.705, 17.935], [-2.899, 0.668, 17.93], [-11.547, 3.345, 17.902], [-8.669, 0.666, 17.932], [-5.79, 3.428, 17.902], [-1.441, 2.016, 19.993], [-10.104, 4.728, 20.009], [-7.234, 2.042, 20.009], [-4.354, 4.76, 19.993], [-4.35, 2.048, 19.986], [-1.442, 4.727, 19.988], [-10.102, 2.011, 20.014], [-7.235, 4.756, 20.013], [-2.891, 3.39, 22.06], [-11.535, 0.645, 22.071], [-8.669, 3.382, 22.141], [-5.796, 0.68, 22.054], [-2.892, 0.672, 22.04], [-11.534, 3.364, 22.094], [-8.674, 0.664, 22.126], [-5.8, 3.401, 22.092]]}, "structure_relaxed_in_r2scan": {"lattice_angstrom": [[0.0, 5.44, 0.0], [-11.539, 0.0, 0.0], [-3.381, 0.071, 39.913]], "species": ["Al", "Al", "Al", "Al", "Al", "Al", "Al", "Al", "Si", "Sc", "Sc", "Sc", "Al", "Sc", "Al", "Al", "Si", "Si", "Si", "Si", "Si", "Si", "Sc", "Si", "Si", "Si", "Si", "Si", "Si", "Si", "Si", "Si", "Si", "Si", "Si", "Si", "Si", "Si", "Si", "Si", "Si", "Si", "Si", "Si", "Si", "Si", "Si", "Si", "Si", "Si", "Si", "Si", "Si", "Si", "Si", "Si", "Si", "Si", "Si", "Si", "Si", "Si", "Si", "Si", "Si", "Si", "Si", "Si", "Si", "Si", "Si", "Si", "Si", "Si", "Si", "Si", "Si", "Si", "Si", "Si", "Si", "Si", "Si", "Si", "Si", "Si", "Si", "Si", "Si", "Si", "Si", "Si", "Si", "Si", "Si", "Sc", "Sc", "Al", "Al", "Sc", "Sc", "Al", "Al", "Al", "Al", "Al", "Al", "Al", "Al", "Al", "Al", "Al", "Al", "Al", "Al", "Sc", "Sc", "Sc", "Sc", "Al", "Al", "Al", "Al", "Al", "Al", "Al", "Al", "Al", "Al", "Al", "Al", "Sc", "Sc", "Sc", "Sc"], "cartesian_positions_angstrom": [[-0.965, 1.971, -15.844], [-0.942, 4.714, -15.844], [-9.603, 4.685, -15.83], [-9.623, 1.948, -15.829], [-3.819, 4.701, -15.752], [-6.732, 1.945, -15.742], [-3.831, 1.978, -15.72], [-6.74, 4.654, -15.744], [-11.024, 3.352, -14.06], [-2.25, 3.404, -13.717], [-11.124, 0.618, -13.724], [-8.273, 3.273, -13.703], [-2.428, 0.705, -13.58], [-5.296, 0.588, -13.666], [-5.176, 3.29, -13.664], [-8.192, 0.562, -13.569], [-3.692, 4.64, -11.828], [-9.893, 1.977, -11.789], [-6.528, 2.177, -11.806], [-6.807, 4.617, -11.762], [-0.831, 2.214, -11.716], [-0.873, 4.638, -11.709], [-9.699, 4.573, -11.263], [-3.826, 0.177, -9.713], [-1.842, 1.482, -9.657], [-5.82, 1.471, -9.657], [-7.587, 5.383, -9.578], [-9.64, 1.24, -9.56], [-0.143, 5.354, -9.465], [-3.838, 4.185, -7.776], [-9.609, 2.667, -7.675], [-5.73, 2.768, -7.71], [-1.957, 2.759, -7.693], [-7.682, 4.033, -7.677], [-0.003, 4.004, -7.604], [-1.948, 1.368, -5.783], [-9.607, 1.331, -5.749], [-5.752, 1.377, -5.793], [-0.007, 0.009, -5.753], [-7.679, -0.004, -5.776], [-3.852, -0.0, -5.78], [0.0, 4.08, -3.846], [-7.693, 4.08, -3.846], [-3.846, 4.08, -3.846], [-9.616, 2.72, -3.846], [-5.77, 2.72, -3.846], [-1.923, 2.72, -3.846], [-9.616, 1.36, -1.923], [-5.77, 1.36, -1.923], [-1.923, 1.36, -1.923], [-7.693, 0.0, -1.923], [-3.846, 0.0, -1.923], [0.0, 0.0, -1.923], [-7.693, 4.08, 0.0], [-3.846, 4.08, 0.0], [0.0, 4.08, 0.0], [-5.77, 2.72, 0.0], [-1.923, 2.72, 0.0], [-9.616, 2.72, 0.0], [-5.77, 1.36, 1.923], [-1.923, 1.36, 1.923], [-9.616, 1.36, 1.923], [-3.846, 0.0, 1.923], [0.0, 0.0, 1.923], [-7.693, 0.0, 1.923], [-3.846, 4.08, 3.846], [0.0, 4.08, 3.846], [-7.693, 4.08, 3.846], [-1.923, 2.72, 3.846], [-9.616, 2.72, 3.846], [-5.77, 2.72, 3.846], [-1.928, 1.36, 5.78], [-9.619, 1.36, 5.78], [-5.773, 1.359, 5.77], [-0.004, -0.003, 5.77], [-7.698, -0.003, 5.78], [-3.848, -0.003, 5.781], [-11.546, 4.057, 7.681], [-5.776, 2.735, 7.682], [-3.846, 4.084, 7.718], [-7.706, 4.084, 7.717], [-9.616, 2.708, 7.718], [-1.937, 2.707, 7.72], [-5.78, 1.32, 9.556], [-11.549, 0.028, 9.556], [-3.854, 5.427, 9.665], [-7.707, 5.43, 9.663], [-9.623, 1.36, 9.662], [-1.937, 1.358, 9.664], [-5.787, 2.607, 11.471], [-11.553, 4.178, 11.47], [-9.633, 2.682, 11.622], [-1.929, 2.682, 11.623], [-7.701, 4.105, 11.622], [-3.865, 4.104, 11.627], [-2.893, 0.67, 13.646], [-8.661, 0.672, 13.634], [-5.777, 0.911, 13.644], [-11.546, 0.426, 13.642], [-0.01, 3.133, 13.784], [-5.782, 3.644, 13.786], [-8.666, 3.391, 13.954], [-2.898, 3.389, 13.954], [-7.196, 2.058, 15.793], [-4.368, 2.059, 15.794], [-10.133, 4.718, 15.79], [-1.422, 4.719, 15.789], [-1.471, 1.956, 15.848], [-10.085, 1.954, 15.846], [-4.321, 4.823, 15.849], [-7.247, 4.821, 15.85], [-2.894, 3.389, 17.868], [-11.543, 0.636, 17.911], [-8.666, 3.386, 17.871], [-5.785, 0.7, 17.919], [-2.896, 0.671, 17.895], [-11.545, 3.353, 17.888], [-8.665, 0.666, 17.905], [-5.785, 3.422, 17.896], [-1.449, 2.023, 19.967], [-10.099, 4.727, 19.974], [-7.233, 2.043, 19.984], [-4.341, 4.763, 19.972], [-4.338, 2.052, 19.961], [-1.454, 4.73, 19.963], [-10.101, 2.014, 19.984], [-7.232, 4.756, 19.989], [-2.89, 3.397, 22.044], [-11.54, 0.654, 22.026], [-8.668, 3.383, 22.092], [-5.793, 0.686, 22.028], [-2.896, 0.678, 22.015], [-11.539, 3.372, 22.052], [-8.675, 0.662, 22.085], [-5.787, 3.407, 22.061]]}}], "notes_on_the_results": {"notes": ["in 2 of its 3 cells the two crystals have mixed, so the interface isn't abrupt: the barrier there is that of the mixed layer found, and not of the contact's own crystal and face, and the interface energy includes the heat of that reaction, as far as this thin cell and short search let it go", "the search could add or remove atoms at the chemical potentials given, as if from a reservoir, and the interface energy includes what that gained; had the two crystals been their only source, with pure elements left over, the same cells would give 1.36 J/m², or less if those elements reacted in turn"]}, "run_times": ["structure search with the learned potential PET-MAD, 4 runs (90 to 216 atoms): 355 to 858 s each on 16 vCPUs (AMD EPYC, Intel Xeon).", "r²SCAN relaxation in our DFT code, 3 runs (90 to 216 atoms): 59 to 117 s each on 16 vCPUs (AMD EPYC).", "r²SCAN single point in our DFT code (216 atoms): 527 s on 16 vCPUs (AMD EPYC).", "r²SCAN single point in our DFT code, 2 runs (90 to 135 atoms): 74 to 78 s each on 16 vCPUs (AMD EPYC, Intel Xeon)."]}